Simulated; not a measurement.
{"formula": "AuF2", "space_group": "Cmce", "property": "Bader charges", "method": {"name": "r²SCAN+rVV10, with Bader's analysis of the density", "program": "our DFT code", "known_error": "In our tests on over 100 crystals, our DFT code's and VASP's mean charges of an element differed by 0.01 e in the median, and by about 0.3 e at most, in perchlorates, where our DFT code's match a calculation with all the electrons."}, "notes": ["A Bader charge is not an oxidation state: in a salt it's usually smaller, and in an alloy it also counts how the atoms share the space.", "Our own script averages the atoms' charges, and gives any maximum of the density on a bond between two like atoms of a non-metal or metalloid to those atoms.", "The values leave out spin–orbit coupling.", "The remaining notes are on the crystal's structure and ground state.", "Without a U, the gap in r²SCAN+rVV10 of a compound with moments on an open d shell can be several times too narrow.", "With spin–orbit coupling a gap in r²SCAN+rVV10 is usually too narrow, so it needn't be nearer the real one than the gap without.", "r²SCAN+rVV10 can choose the wrong magnetic order, or give one to a crystal that really has none."], "structure": {"cell": {"a": 5.908, "b": 5.922, "c": 5.088}, "sites": [["Au", "4a", 0, 0, 0], ["F", "8e", 0.25, 0.1309, 0.25]], "relaxed_in": "r²SCAN+rVV10", "starting_structure": "a calculated one from the Alexandria database"}, "values": {"mean_charges_e": {"Au": 1.22, "F": -0.61}, "mean_basin_volumes_Å3": {"Au": 19.0, "F": 12.8}}, "ground_state": {"method": "r²SCAN+rVV10", "program": "our DFT code", "energy_above_hull_meV_per_atom": 71, "magnetic_order": "antiferromagnetic"}, "notes_on_the_results": {"notes": ["The remaining notes are on the crystal's structure and ground state.", "The crystal's relaxation began in space group Pbca with 12 atoms in the primitive cell, and ended within 0.03 Å of the higher symmetry of space group Cmce."]}, "run_times": {"this_property": ["Our DFT code, r²SCAN+rVV10 single point with Bader charges (12 atoms, 240 k-points, spin-polarised): 48 s on 16 vCPUs (Intel Xeon)."]}}